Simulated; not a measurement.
{"formula": "Sc5Al2Bi", "space_group": "I4/mcm", "property": "optical response and colour of a metal", "method": {"name": "r²SCAN", "program": "dft", "known_error": "In our tests on 21 metals, its reflectance near 633 nm missed the measured one by 4 percentage points in the median, but by 19 to 28 in copper, TiN and AuAl₂, and in an earlier test by 38 in VN."}, "notes": ["The spectrum is that of independent particles, without local fields or spin–orbit coupling. The free electrons' damping isn't calculated, but taken as 0.1 eV. The transitions between bands are smeared by 0.1 eV, and their lifetimes, which would smooth peaks and dips, are left out.", "A reflectance is a flat surface's at normal incidence, and the colour is that of its mirror reflection in daylight. They and ε are means over polarisations. The film is free-standing and has that mean ε, and the sunlight is AM1.5G. The sphere is far smaller than the wavelength, and a value for a range is a mean over photon energy.", "The lowest plasmon is taken as the first energy at which ε₁ rises through zero with an ε₂ under 2, or under 5 if that zero is sharp. The strongest peak of energy loss can lie far higher. Over 8 eV ε₁ often grazes zero, so the plasmon can be many eV wide, and another zero could have counted. Its energy hasn't been tested against measurement."], "structure": {"cell": {"a": 7.714, "c": 12.04}, "sites": [["Sc", "4c", 0, 0, 0], ["Sc", "16l", 0.1544, 0.6544, 0.1461], ["Al", "8h", 0.3593, 0.8593, 0], ["Bi", "4a", 0, 0, 0.25]], "relaxed_in": "r²SCAN", "starting_structure": "a calculated one from the Alexandria database"}, "values": {"unscreened_plasma_energy_of_free_electrons_eV": 1.88, "least_unscreened_plasma_energy_over_polarisations_eV": 1.82, "polarisation_of_plasmon_and_onset": "none, as they are those of the mean ε", "lowest_plasmon_eV": 14.17, "interband_onset_eV": null, "reflectance_percent": {"450 nm": 42, "550 nm": 45, "633 nm": 52, "650 nm": 52}, "permittivity_at_633_nm": {"ε1": -2.1, "ε2": 15}, "interband_ε2": {"0.5 eV": 55, "0.75 eV": 34, "1 eV": 37, "1.25 eV": 35, "1.5 eV": 23, "2 eV": 14, "3 eV": 11, "5 eV": 7.4}, "plasmonic_quality_−ε1/ε2_at_633_nm": 0.14, "colour_CIELAB": {"L*": 73, "a*": 5, "b*": 5, "C*": 7}, "sunlight_absorbed_by_an_opaque_piece_percent": 47, "daylight_through_a_10_nm_film_percent": 36, "width_of_hyperbolic_range_eV": 0.0, "absorption_of_a_small_sphere_in_water_um2_per_um3": {"400 to 700 nm": 19, "700 to 1350 nm": 5.6}, "mean_interband_ε2_from_800_to_2500_nm": 35}, "ground_state": {"method": "r²SCAN", "program": "dft", "energy_above_hull_meV_per_atom": 26, "magnetic_order": "none"}, "notes_on_the_results": {"notes": ["The free electrons' plasma energy is 1.88 eV (1.9 across c and 1.8 along c). The mean ε₁ first rises through zero at 0.17 eV, but with an ε₂ of 120 that is too damped to count as a plasmon. The lowest zero that is sharp, or has little loss, is the plasmon at 14.17 eV.", "Up to 8 eV, the mean ε₂ of the transitions between bands has a local peak of 9.0 at 5.9 eV. It is already over 1 at 0.3 eV, the lowest energy that is looked at, so no onset is given. A clear window, in which it stays under 1 just above the plasmon, is looked for only where the plasmon lies under 5 eV.", "At 633 nm, depending on the polarisation, it reflects 49% across c and 56% along c, a contrast of 6 points by the unrounded values.", "The absorption of a small sphere of it in water has no strong, clear peak between 0.5 and 5 eV, but rises to 54 μm² per μm³ by 5 eV. The sphere's plasmon needs ε₁ near −3.5 and a small ε₂.", "From 2.18 eV to 3.11 eV, ε₁ is negative for one polarisation and positive for another, and that is the widest of several such stretches. But to count as hyperbolic it has to be larger in size than ε₂ in both, and no such range is 0.05 eV wide. Within that stretch it comes nearest at 2.40 eV, where ε is 2.8 + 9.8i across c and −3.3 + 12i along c."]}, "run_times": {"this_property": ["r²SCAN single point with independent-particle optics (16 atoms, 200 k-points, 100-point k-mesh for the optics, 228 bands, k·p interpolation between the k-points): 2.5 min on 4 vCPUs (AMD EPYC)."]}}